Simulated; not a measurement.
{"formula": "FeAs4", "space_group": "C222_1", "property": "point defect", "of": {"defect": "N on As's site", "site": ["As", "8c", 0.2189, 0.4772, 0.7022]}, "method": {"name": "HSE06 supercell at one k-point, with the atoms held where r²SCAN left them after a search in PBEsol, and corrected for its size", "program": "VASP 6.6.1, with our DFT code for the band gap and the permittivities, and pydefect 0.10.1 for the correction"}, "notes": ["An electron that might trap itself beside it wasn't sought. Only the nearest neighbours are listed, so longer bonds may be left out.", "The remaining notes are on the crystal's structure and ground state.", "r²SCAN puts the magnetic metals Cr, Fe and Co too low in energy beside many of their compounds, so one that has been made can seem unstable, most of all where that element is among its competing phases."], "caution": "Some of these results are doubtful; see the notes after them.", "structure": {"cell": {"a": 5.389, "b": 10.97, "c": 5.931}, "sites": [["Fe", "4b", 0, 0.1787, 0.25], ["As", "8c", 0.1815, 0.1881, 0.6242], ["As", "8c", 0.2189, 0.4772, 0.7022]], "relaxed_in": "r²SCAN", "starting_structure": "a calculated one from the Alexandria database"}, "values": {"host_band_gap_eV": 1.5}, "ground_state": {"method": "r²SCAN", "program": "our DFT code", "energy_above_hull_meV_per_atom": 30, "magnetic_order": "none"}, "notes_on_the_results": {"notes": ["Charges from +2 to −2 were calculated, in a supercell of 60 atoms whose images lie 11.0 Å apart. There, at one mean-value k-point, away from Γ, VASP relaxed 16 defect structures with PBEsol, and then, with r²SCAN, the best at each charge that the defect held. A relaxation stops, often at its first step in the second functional, once it is predicted to gain under 4 meV more in the first or 8 meV in the second, and that gain is counted. One that runs out of steps may have up to 50 meV left. The size correction (after Kumagai and Oba) uses a static permittivity of 28 to 33 by axis. Of two sites it is on the one that is lowest at a charge of 0, by 0.84 eV in PBEsol. Its other charges were started only there, and on another site its levels may differ.", "VASP then ran HSE06 on three of the defect's structures and on the perfect cell, with the atoms held. Those are the states that were stable in r²SCAN or might become so, and the hybrid hasn't tested any other charge. The valence-band top is the perfect cell's highest level, moved by r²SCAN's step from its k-point to the true top, and the gap of 1.5 eV is HSE06's by our DFT code.", "As the Fermi level rises through the gap, the defect's charge goes from +1 to 0, then −1. (+1/0) lies 1.00 eV above the valence-band top and 0.50 eV below the conduction-band bottom. (0/−1) lies 1.12 eV above the valence-band top and 0.38 eV below the conduction-band bottom.", "Counting from the valence-band top, the study from r²SCAN's energies, in the same gap, has (+1/0) at 0.73 eV; (0/−1) at 1.07 eV.", "At a charge of 0, it has 2 As at 1.90 to 1.94 Å and 1 Fe at 2.22 Å, where As had 1 Fe at 2.30 Å and 3 As at 2.43 to 2.59 Å (of which 1 As is now 3.12 Å away), and lies 0.4 Å off the site. At a charge of −1, with one unpaired electron and 73% of the atoms' spin on two Fe and one As, it has 2 As at 1.90 to 1.96 Å and 1 Fe at 2.18 Å, where As had 1 Fe at 2.30 Å and 3 As at 2.43 to 2.59 Å (of which 1 As is now 3.10 Å away), and lies 0.4 Å off the site. At a charge of +1, with one unpaired electron and 67% of the atoms' spin on one Fe, it has 2 As at 1.91 to 1.95 Å and 1 Fe at 2.10 Å, where As had 1 Fe at 2.30 Å and 3 As at 2.43 to 2.59 Å (of which 1 As is now 3.25 Å away), and lies 0.5 Å off the site.", "At a charge of −1, HSE06 leaves a force of 0.8 eV/Å, net of any in the perfect cell, on an atom, so that state might gain up to some tenths of an eV by relaxing.", "The charge 0 is stable by only 0.06 eV, which is within this method's error, so it may not be stable at all. HSE06 may make the gap of a non-magnetic compound of Fe far too wide, as it does pyrite's by over 1 eV, so levels may lie nearer one edge or both than is given.", "The remaining notes are on the crystal's structure and ground state.", "Another structure of this formula, one built by analogy with a form of FeP₄, in space group C2/c, lies 13 meV per atom below the crystal.", "At its size, the gap in r²SCAN is typically 20 to 40% too narrow, by our tests, and can be under half the real one."], "on_the_method": {"known_error": "This sort of defect wasn't checked systematically, but donors' levels deeper than 0.1 eV were 0.3 eV from measured ones on average, and anion vacancies' 0.5 eV."}}, "run_times": {"this_property": ["Our DFT code, r²SCAN single point (10 atoms, 72 k-points): 19 s on 4 vCPUs (Intel Xeon).", "Our DFT code, HSE06 single point with band energies (10 atoms, 90 k-points, bands at 10 k-points): 3.8 min on 16 vCPUs (Intel Xeon).", "Our DFT code, r²SCAN single point with band energies (10 atoms, 135 k-points, bands at 4 k-points): 19 s on 4 vCPUs (Intel Xeon).", "Our DFT code, r²SCAN DFPT Γ-point phonons, permittivity and Born charges with their ground state (10 atoms, 240 k-points, further k-points of its own for the field's response): 72 s on 16 vCPUs (Intel Xeon).", "pydefect, finite-size charge corrections, 17 runs: 1 to 3 s each on 4 vCPUs (AMD EPYC), summing to 42 s.", "Its runs, timed or not, include those on the perfect crystal, and the semilocal search for the defect's structures."]}}